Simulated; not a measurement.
{"formula": "AcZnAl3", "space_group": "I4mm", "property": "optical response and colour of a metal", "method": {"name": "r²SCAN", "program": "dft", "known_error": "In our tests on 21 metals, its reflectance near 633 nm missed the measured one by 4 percentage points in the median, but by 19 to 28 in copper, TiN and AuAl₂, and in an earlier test by 38 in VN."}, "notes": ["The spectrum is that of independent particles, without local fields or spin–orbit coupling. The free electrons' damping isn't calculated, but taken as 0.1 eV. The transitions between bands are smeared by 0.1 eV, and their lifetimes, which would smooth peaks and dips, are left out.", "A reflectance is a flat surface's at normal incidence, and the colour is that of its mirror reflection in daylight. They and ε are means over polarisations. The film is free-standing and has that mean ε, and the sunlight is AM1.5G. The sphere is far smaller than the wavelength, and a value for a range is a mean over photon energy. The dip is the lowest clear local minimum from 390 to 750 nm, and its place is only rough.", "The lowest plasmon is taken as the first energy at which ε₁ rises through zero with an ε₂ under 2, or under 5 if that zero is sharp. The strongest peak of energy loss can lie far higher. Over 8 eV ε₁ often grazes zero, so the plasmon can be many eV wide, and another zero could have counted. Its energy hasn't been tested against measurement."], "values": {"unscreened_plasma_energy_of_free_electrons_eV": 3.66, "least_unscreened_plasma_energy_over_polarisations_eV": 2.97, "polarisation_of_plasmon_and_onset": "across c", "lowest_plasmon_eV": 13.35, "interband_onset_eV": null, "reflectance_percent": {"450 nm": 62, "550 nm": 60, "633 nm": 59, "650 nm": 59}, "permittivity_at_633_nm": {"ε1": 2.0, "ε2": 30}, "dip_in_reflectance": {"wavelength_nm": 740, "reflectance_percent": 57}, "interband_ε2": {"0.5 eV": 73, "0.75 eV": 42, "1 eV": 39, "1.25 eV": 38, "1.5 eV": 30, "2 eV": 30, "3 eV": 23, "5 eV": 4.7}, "colour_CIELAB": {"L*": 82, "a*": 0, "b*": -2, "C*": 2}, "sunlight_absorbed_by_an_opaque_piece_percent": 37, "daylight_through_a_10_nm_film_percent": 14, "width_of_hyperbolic_range_eV": 0.0, "absorption_of_a_small_sphere_in_water_um2_per_um3": {"400 to 700 nm": 9.4, "700 to 1350 nm": 4.2}, "mean_interband_ε2_from_800_to_2500_nm": 41}, "structure": {"cell": {"a": 4.425, "c": 11.014}, "sites": [["Ac", "2a", 0, 0, 0], ["Zn", "2a", 0, 0, 0.3819], ["Al", "2a", 0, 0, 0.6146], ["Al", "4b", 0, 0.5, 0.2538]], "relaxed_in": "r²SCAN", "starting_structure": "a guess, made by putting other elements into another crystal's structure, and relaxing or resizing it with learned potentials"}, "ground_state": {"method": "r²SCAN", "program": "dft", "energy_above_hull_meV_per_atom": 0, "magnetic_order": "none"}, "notes_on_the_results": {"notes": ["The free electrons' plasma energy is 3.66 eV (4.0 across c and 3.0 along c). The plasmon is given for light polarised across c, where the crystal conducts best. That polarisation's ε₁ first rises through zero at 1.59 eV, but with an ε₂ of 29 that is too damped to count as a plasmon. The lowest zero that is sharp, or has little loss, is the plasmon at 13.35 eV.", "For light polarised across c, the ε₂ of the transitions between bands is already over 1 at 0.3 eV, the lowest energy that is looked at, so no onset is given. A clear window, in which it stays under 1 just above the plasmon, is looked for only where the plasmon lies under 5 eV.", "At 633 nm, depending on the polarisation, it reflects 60% across c and 57% along c, a contrast of 3 points.", "The absorption of a small sphere of it in water has no strong, clear peak between 0.5 and 5 eV, but rises to 86 μm² per μm³ by 5 eV. The sphere's plasmon needs ε₁ near −3.5 and a small ε₂.", "From 0.41 eV to 1.37 eV, ε₁ is negative for one polarisation and positive for another, and that is the widest of several such stretches. But to count as hyperbolic it has to be larger in size than ε₂ in both, and no such range is 0.05 eV wide. Within that stretch it comes nearest at 0.79 eV, where ε is −19 + 45i across c and 17 + 42i along c."]}, "run_times": {"this_property": ["r²SCAN single point with independent-particle optics (5 atoms, 576 k-points, 44 empty bands, k·p interpolation between the k-points): 8.1 min on 4 vCPUs (Intel Xeon)."]}}